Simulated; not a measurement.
{"formula": "Am2O2Br", "space_group": "C2/m", "property": "Bader charges", "method": {"name": "r²SCAN, with Bader's analysis of the density", "program": "our DFT code", "known_error": "In our tests on over 100 crystals, our DFT code's and VASP's mean charges of an element differed by 0.01 e in the median, and by about 0.3 e at most, in perchlorates, where our DFT code's match a calculation with all the electrons."}, "notes": ["Sites are numbered by element in the order of the structure's list, and are given only where an element's atoms differ by 0.05 e or more.", "A Bader charge is not an oxidation state: in a salt it's usually smaller, and in an alloy it also counts how the atoms share the space.", "Our own script averages the atoms' charges, and gives any maximum of the density on a bond between two like atoms of a non-metal or metalloid to those atoms.", "Electrons between the atoms, as in an electride, count as an atom's unless the density has a maximum there.", "The values leave out spin–orbit coupling.", "The remaining notes are on the crystal's structure and ground state.", "Nearly all the compounds of Am from which the hull is built are copies of like elements' compounds, so a missing competing phase is likelier than usual.", "A partly filled 5f shell has several states in r²SCAN, and a calculation can end in one that is up to 0.1 eV per atom above the lowest, with another gap and another ranking of the magnetic orders. In our tests, r²SCAN's volumes for metals with moments on americium ran from 4 to 15% too large. In our tests against measurement, r²SCAN bound trivalent americium too weakly, by about 0.8 eV for each Am atom, and tetravalent by 0.4. So it can make americium divalent where it really isn't.", "The ground state's moments on americium are the spins alone, without the orbital moments that spin–orbit coupling brings. In trivalent americium, the usual kind, the orbital moment cancels the spin, so americium may really have no moment.", "DFT can miss strong correlation in the 5f bands of americium, so the real states at the Fermi level may be quite different.", "Without a U, r²SCAN can turn an insulating oxide or halide with moments into a metal.", "r²SCAN can give a metal moments that are too large, or that the real one lacks, and can choose the wrong order."], "caution": "The crystal's structure or ground state is in some doubt; see the notes after the results.", "structure": {"cell": {"a": 12.902, "b": 3.959, "c": 9.73, "beta": 122.3}, "sites": [["Am", "4i", 0.0378, 0, 0.3019], ["Am", "4i", 0.3378, 0, 0.9371], ["O", "4i", 0.1516, 0, 0.9293], ["O", "4i", 0.4561, 0, 0.8204], ["Br", "4i", 0.3298, 0, 0.3773]], "relaxed_in": "r²SCAN", "starting_structure": "a guess, made by putting other elements into another crystal's structure, with its cell estimated from like compounds, by learned potentials and a fit to DFT's volumes"}, "values": {"mean_charges_e": {"Am": 1.75, "O": -1.35, "Br": -0.81}, "charges_of_unlike_sites_e": {"Am1": 1.66, "Am2": 1.85}, "mean_basin_volumes_Å3": {"Am": 21.3, "O": 14.0, "Br": 34.5}}, "ground_state": {"method": "r²SCAN", "program": "our DFT code", "energy_above_hull_meV_per_atom": 0, "magnetic_order": "ferromagnetic", "kind_of_order_is_decided_in_this_method": false}, "notes_on_the_results": {"notes": ["The remaining notes are on the crystal's structure and ground state.", "The magnetic order is undecided, since the lowest states are too close to rank with confidence.", "Spin–orbit coupling takes the ground state's density of states at the Fermi level from 0.52 to 0.92 per eV per atom. So large a change may come from a sharp peak, and is then unreliable."]}, "run_times": {"this_property": ["Our DFT code, r²SCAN single point with Bader charges (10 atoms, 450 k-points, spin-polarised): 84 s on 16 vCPUs (Intel Xeon)."]}}